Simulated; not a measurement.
{"formula": "NaErCl4", "space_group": "P2/c", "property": "Bader charges", "method": {"name": "r²SCAN+rVV10, with Bader's analysis of the density", "program": "our DFT code", "known_error": "In our tests on ten compounds of lanthanides with 4f in the core, our DFT code's charge on the lanthanide was 0.03 to 0.08 e higher than VASP's, and no other element's differed by more."}, "notes": ["A Bader charge is not an oxidation state: in a salt it's usually smaller, and in an alloy it also counts how the atoms share the space.", "Our own script averages the atoms' charges, and gives any maximum of the density on a bond between two like atoms of a non-metal or metalloid to those atoms.", "The remaining notes are on the crystal's structure and ground state.", "Er is calculated as trivalent, with its 4f electrons held in the core, so their moment and levels are left out. Its PAW file is pslibrary's, regenerated with an added f projector that was set by agreement with VASP.", "The gap in r²SCAN+rVV10 is usually too narrow, but the 4f levels that are left out, above all Pr's and Tb's, can really lie inside a wide gap, and make the real one narrower still."], "structure": {"cell": {"a": 6.23, "b": 7.557, "c": 6.673, "beta": 91.43}, "sites": [["Na", "2e", 0, 0.1447, 0.25], ["Er", "2f", 0.5, 0.6568, 0.25], ["Cl", "4g", 0.2476, 0.1209, 0.59], ["Cl", "4g", 0.2693, 0.3958, 0.0699]], "relaxed_in": "r²SCAN+rVV10", "starting_structure": "a calculated one from the Materials Project"}, "values": {"mean_charges_e": {"Na": 0.89, "Er": 2.13, "Cl": -0.76}, "mean_basin_volumes_Å3": {"Na": 9.1, "Er": 14.4, "Cl": 33.2}}, "ground_state": {"method": "r²SCAN+rVV10", "program": "our DFT code", "energy_above_hull_meV_per_atom": 3, "magnetic_order_without_4f_moments": "none"}, "run_times": {"this_property": ["Our DFT code, r²SCAN+rVV10 single point with Bader charges (12 atoms, 120 k-points): 12 s on 16 vCPUs (AMD EPYC)."]}}